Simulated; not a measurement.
{"formula": "La5S7", "space_group": "C2/m", "property": "optical response and colour of a metal", "method": {"name": "r²SCAN+rVV10", "program": "dft", "known_error": "In our tests on 21 metals, its reflectance near 633 nm missed the measured one by 4 percentage points in the median, but by 19 to 28 in copper, TiN and AuAl₂, and in an earlier test by 38 in VN."}, "notes": ["The spectrum is that of independent particles, without local fields or spin–orbit coupling. The free electrons' damping isn't calculated, but taken as 0.1 eV. The transitions between bands are smeared by 0.1 eV, and their lifetimes, which would smooth peaks and dips, are left out.", "A reflectance is a flat surface's at normal incidence, and the colour is that of its mirror reflection in daylight. They and ε are means over polarisations. The film is free-standing and has that mean ε, and the sunlight is AM1.5G. The sphere is far smaller than the wavelength, and a value for a range is a mean over photon energy.", "r²SCAN+rVV10 misplaces the f levels of La, so the transitions from or to them are unreliable.", "The lowest plasmon is taken as the first energy at which ε₁ rises through zero with an ε₂ under 2, or under 5 if that zero is sharp. The strongest peak of energy loss can lie far higher."], "structure": {"cell": {"a": 13.712, "b": 4.044, "c": 12.016, "beta": 105.53}, "sites": [["La", "2a", 0, 0, 0], ["La", "4i", 0.1119, 0, 0.4209], ["La", "4i", 0.3016, 0, 0.1899], ["S", "2d", 0, 0.5, 0.5], ["S", "4i", 0.045, 0, 0.7851], ["S", "4i", 0.2612, 0, 0.6487], ["S", "4i", 0.3409, 0, 0.9498]], "relaxed_in": "r²SCAN+rVV10", "starting_structure": "a calculated one from the Alexandria database"}, "values": {"unscreened_plasma_energy_of_free_electrons_eV": 1.86, "least_unscreened_plasma_energy_over_polarisations_eV": 0.89, "polarisation_of_plasmon_and_onset": "in the direction in which the crystal conducts best", "lowest_plasmon_eV": 1.06, "interband_onset_eV": 2.23, "width_of_clear_window_above_plasmon_eV": 1.17, "reflectance_percent": {"450 nm": 21, "550 nm": 19, "633 nm": 17, "650 nm": 16}, "permittivity_at_633_nm": {"ε1": 5.6, "ε2": 0.47}, "interband_ε2": {"0.5 eV": 2.8, "0.75 eV": 5.0, "1 eV": 3.3, "1.25 eV": 2.0, "1.5 eV": 0.6, "2 eV": 0.43, "3 eV": 0.96, "5 eV": 8.0}, "colour_CIELAB": {"L*": 50, "a*": -2, "b*": -5, "C*": 5}, "sunlight_absorbed_by_an_opaque_piece_percent": 79, "daylight_through_a_10_nm_film_percent": 86, "width_of_hyperbolic_range_eV": 0.32, "absorption_of_a_small_sphere_in_water_um2_per_um3": {"400 to 700 nm": 1.8, "700 to 1350 nm": 5.2}, "mean_interband_ε2_from_800_to_2500_nm": 3.0}, "ground_state": {"method": "r²SCAN+rVV10", "program": "dft", "energy_above_hull_meV_per_atom": 38, "magnetic_order": "none"}, "notes_on_the_results": {"notes": ["The free electrons' plasma energy is 1.86 eV (2.8 along b, 1.4 at 13° from a and 0.9 at 28° from c). The plasmon is given for light polarised in the direction in which the crystal conducts best. With the transitions between bands, the lowest plasmon lies at 1.06 eV, where that polarisation's ε₁ rises through zero and ε₂, with the free electrons' part, is 1.2.", "Up to 8 eV, the mean ε₂ of the transitions between bands has local peaks of 5.7 at 0.7 eV, 8.3 at 5.2 eV and 8.4 at 6.4 eV. For light polarised in the direction in which the crystal conducts best, the ε₂ of the transitions between bands first reaches 1 at 2.23 eV. It stays under 1 from the plasmon up to 2.23 eV, which is a clear window of 1.17 eV.", "At 633 nm, depending on the polarisation, the reflectance runs from 16 to 18%, a contrast of 3 points by the unrounded values.", "Between 0.5 and 5 eV, a small sphere of it in water absorbs with its most prominent peak at 0.86 eV, where its cross-section for each volume is 23 μm² per μm³ and ε is −3.3 + 1.6i for the polarisation that absorbs most. By 5 eV that cross-section has risen further, to 29. The sphere's plasmon needs ε₁ near −3.5 and a small ε₂.", "From 0.34 eV to 0.66 eV the crystal is hyperbolic: ε₁ is negative for one polarisation and positive for another, and in both larger in size than ε₂. The loss matters least at 0.40 eV, where ε is −39 + 12i along b and 6.5 + 2.6i at 41° from c. Its lower end is set by the positive ε₁, and just beyond it ε is 2.6 + 3.0i at 45° from c. Its upper end is set by the positive ε₁, and just beyond it ε is 9.4 + 9.9i nearly perpendicular to the bc plane."]}, "run_times": {"this_property": ["r²SCAN+rVV10 single point with independent-particle optics (12 atoms, 225 k-points, 198 bands, k·p interpolation between the k-points): 58 s on 16 vCPUs (AMD EPYC)."]}}